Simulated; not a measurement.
{"formula": "BaAg4Si2", "space_group": "Cmmm", "property": "plasma frequency and Fermi velocity", "method": {"name": "r²SCAN", "program": "The DFT code and BoltzTraP2 26.3.1", "known_error": "In our tests on 28 metals, its plasma frequencies missed the measured ones by 13% in the median and were mostly too high, most of all in the magnets Fe and FeSn, at 1.7 and 2.6 times the measured."}, "notes": ["BoltzTraP2 interpolated the bands from 602 irreducible k-points. The sums over the Fermi surface are at 300 K, without spin–orbit coupling. The plasma frequency is Drude's, unscreened. All electrons are taken to have one mean free path λ, which isn't calculated. Correlations that make electrons heavier are left out."], "values": {"plasma_frequency_eV": 5.2, "rms_fermi_velocity_1e5_m_per_s": 7.13, "resistivity_times_mean_free_path_1e-16_ohm_m2": 14.3, "lowest_plasma_frequency_eV": 4.6, "highest_plasma_frequency_eV": 6.03, "resistivity_times_mean_free_path_along_best_axis_1e-16_ohm_m2": 11.3, "resistivity_times_mean_free_path_along_worst_axis_1e-16_ohm_m2": 16.7}, "structure": {"cell": {"a": 4.581, "b": 13.627, "c": 4.599}, "sites": [["Ba", "2a", 0, 0, 0], ["Ag", "4i", 0, 0.3164, 0], ["Ag", "4j", 0, 0.1856, 0.5], ["Si", "4j", 0, 0.4103, 0.5]], "relaxed_in": "r²SCAN", "starting_structure": "a calculated one from the Alexandria database"}, "ground_state": {"method": "r²SCAN", "program": "dft", "energy_above_hull_meV_per_atom": 58, "magnetic_order": "none"}, "notes_on_the_results": {"notes": ["The plasma frequency is 6.03 eV along b, 4.86 along c and 4.60 along a, with a root mean square of 5.20. On their own k-mesh, these sums have 0.42 states per eV and atom at the Fermi level.", "The resistivity times λ is 11.3 × 10⁻¹⁶ Ω m² along b, 16.3 along c and 16.7 along a, with a harmonic mean of 14.3."]}, "run_times": {"this_property": ["r²SCAN single point with band energies (7 atoms, 288 k-points, bands at 99 k-points): 16 s on 4 vCPUs (AMD EPYC).", "r²SCAN single point with band energies, 4 runs (7 atoms, 288 k-points): from 9 s (bands at 602 k-points) to 16 s (bands at 320 k-points) on 16 vCPUs (AMD EPYC), summing to 50 s.", "BoltzTraP2, band interpolation and Boltzmann transport, 3 runs (7 atoms): from 9 s (4 bands, 99 irreducible k-points) to 13 s (4 bands, 602 irreducible k-points) on 4 vCPUs (AMD EPYC), summing to 32 s.", "Together these used 17 vCPU-minutes."]}}